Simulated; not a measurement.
{"formula": "Fe6RhIr3", "space_group": "P2_1/m", "property": "band gap", "method": {"name": "HSE06, without phonons or spin–orbit coupling", "program": "dft", "known_error": "In our tests HSE06 closed several narrow gaps, of up to 0.3 eV, and an optical one of 0.75 eV. A zero can also be false where the real crystal has a lower symmetry."}, "notes": ["The remaining notes are on the crystal's structure and ground state.", "r²SCAN puts the magnetic metals Cr, Fe and Co too low in energy beside many of their compounds, so one that has been made can seem unstable, most of all where that element is among its competing phases.", "The magnetic orders were compared without spin–orbit coupling, which is strong on Rh and Ir, and can change which is lowest.", "r²SCAN can give a metal moments that are too large, or that the real one lacks, and can choose the wrong order."], "structure": {"cell": {"a": 7.295, "b": 4.214, "c": 9.887, "beta": 119.49}, "sites": [["Fe", "2e", 0.0473, 0.25, 0.2035], ["Fe", "2e", 0.0486, 0.25, 0.6985], ["Fe", "2e", 0.2454, 0.25, 0.994], ["Fe", "2e", 0.4431, 0.25, 0.799], ["Fe", "2e", 0.6571, 0.25, 0.6013], ["Fe", "2e", 0.8552, 0.25, 0.4008], ["Rh", "2e", 0.6498, 0.25, 0.1006], ["Ir", "2e", 0.2496, 0.25, 0.5013], ["Ir", "2e", 0.4493, 0.25, 0.2983], ["Ir", "2e", 0.8499, 0.25, 0.9008]], "relaxed_in": "r²SCAN", "starting_structure": "a calculated one from the Alexandria database"}, "values": {"band_gap_eV": 0.0}, "ground_state": {"method": "r²SCAN", "program": "dft", "energy_above_hull_meV_per_atom": 17, "band_gap_eV": 0.0, "band_gap_with_spin_orbit_eV": 0.0, "magnetic_order": "ferromagnetic"}, "notes_on_the_results": {"notes": ["Neither spin has a gap at the Fermi level in HSE06."]}, "run_times": {"this_property": ["HSE06 single point with band energies (20 atoms, 72 k-points, bands at 15 k-points, spin-polarised): 3.9 min on 32 vCPUs (Intel Xeon).", "HSE06 single point (20 atoms, 72 k-points, spin-polarised): 5.9 min on 16 vCPUs (Intel Xeon).", "Together these used 3.7 vCPU-hours."]}}